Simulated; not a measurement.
{"formula": "SrH2", "space_group": "Pnma", "property": "relaxed structure and ground state", "method": {"name": "r²SCAN", "program": "VASP 6.6.1", "in_general": "The crystal is relaxed with density functional theory in VASP, a plane-wave PAW code, using r²SCAN, a meta-GGA functional, with spin. DFT starts from a learned potential's guess (PET-MAD or PET-OMat) where that lies near the starting structure, and from the starting structure too where the guess goes far. A few collinear magnetic orders are tried wherever a moment survives, and the relaxation keeps the starting symmetry unless such an order lowers it. All this is at 0 K, for perfectly ordered crystals, without zero-point energy, spin–orbit coupling, a Hubbard U or long-range dispersion forces. VASP gives the energies, forces and stresses, and our own optimiser moves the atoms and the cell, with the stress corrected for the finite cutoff."}, "values": {"volume_Å3_per_atom": 14.83, "density_g_per_cm3": 3.35, "formation_energy_eV_per_atom": -0.664, "cohesive_energy_eV_per_atom": 2.82, "band_gap_eV": 3.64, "least_direct_gap_eV": 4.35, "magnetic_order": "none"}, "structure": {"cell": {"a": 6.346, "b": 3.844, "c": 7.297}, "sites": [["Sr", "4c", 0.2393, 0.25, 0.1116], ["H", "4c", 0.3549, 0.25, 0.4278], ["H", "4c", 0.473, 0.25, 0.8221]], "relaxed_in": "r²SCAN", "starting_structure": "a measured one, of the deuterated compound, from the Crystallography Open Database", "before_relaxation": {"space_group": "Pnma", "cell": {"a": 6.361, "b": 3.857, "c": 7.303}, "sites": [["Sr", "4c", 0.2393, 0.25, 0.1105], ["H", "4c", 0.37, 0.25, 0.42], ["H", "4c", 0.45, 0.25, 0.83]]}}, "measured": ["Measured at 293 K: a = 6.361 Å, b = 3.857 Å and c = 7.303 Å (European Journal of Solid State and Inorganic Chemistry 33, 453, 1996; COD 4030810). That crystal had deuterium in place of hydrogen. The relaxed volume is 0.7% smaller. In the measured cell, the relaxed fractional coordinates put every atom but H within 0.01 Å of its measured place, and every H within 0.16 Å."], "notes_on_the_results": {"notes": ["Relaxed SrH₂: space group Pnma, 12 atoms in the primitive cell, 14.83 Å³ per atom, 3.35 g/cm³", "Neighbours: Sr has 9 H at 2.42 to 2.80 Å. H1 has 4 Sr (3 at 2.42 and 1 at 2.46 Å). H2 has 5 Sr (1 at 2.58, 2 at 2.69 and 2 at 2.80 Å). The shortest Sr–Sr distance is 3.76 Å.", "DFT ends in this structure both from the starting structure and from a learned potential's guess.", "Formation energy: −0.664 eV per atom, from fcc Sr (space group Fm-3m, ferromagnetic in r²SCAN, unlike the real metal; the moments lower it by about 8 meV per atom) and H₂ molecules.", "Cohesive energy: 2.82 eV per atom, from free atoms. The elements' own are Sr 1.79, H 2.33.", "Magnetism: no moments survive from a start with parallel spins.", "Band gap (r²SCAN): 3.64 eV, indirect, from Γ to a point near k = (0.46, 0.37, 0). The least direct gap is 4.35 eV, at a point near k = (0, 0, 0.28). Here k is in the reciprocal axes of the conventional cell."]}, "run_times": {"this_calculation": ["VASP, r²SCAN single point, 3 runs (12 atoms): from 67 s (108 k-points) to 78 s (45 k-points, spin-polarised, light settings) on 4 vCPUs (Intel Xeon), summing to 3.7 min.", "The learned potential PET-OMat, finite-difference Hessian to precondition DFT's relaxation, 2 runs (12 atoms): 7 to 8 s each on 4 vCPUs (Intel Xeon).", "VASP, r²SCAN relaxation, 2 runs (12 atoms): 2.2 min (45 k-points, 3 steps) and 2.5 min (24 k-points, 4 steps) on 4 vCPUs (Intel Xeon).", "VASP, r²SCAN single point with band energies (12 atoms, 54 k-points, bands at 119 k-points): 3.1 min on 4 vCPUs (Intel Xeon).", "Together these used 47 vCPU-minutes."]}}